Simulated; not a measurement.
{"formula": "MnInCl6", "space_group": "C2", "property": "effective masses", "method": {"name": "r²SCAN+U+rVV10 without spin–orbit coupling or phonons, as the bare bands' conductivity masses, averaged over each edge's carriers at 300 K", "program": "The DFT code and BoltzTraP2 26.3.1", "known_error": "We have no test on magnets, whose masses depend strongly on the functional and the U."}, "notes": ["The layers lie in the ab plane.", "A carrier's mass is the harmonic mean over directions.", "The distance to the next band is the least at one k-point, among the states within 0.1 eV of the edge.", "A density-of-states mass is that of one band with both spins which would hold as many carriers.", "Spin–orbit coupling on its heavy atoms can change the masses markedly.", "The moments are held in their order, which a real crystal may have lost at 300 K. Another order, even of nearly the same energy, can halve or double a heavy mass.", "These masses can depend strongly on the U, and with the same U two codes differed by a quarter in one of our tests. Real carriers in such a crystal may hop as small polarons, which are left out.", "Coordinates of k are in the reciprocal axes of the conventional cell.", "The remaining notes are on the crystal's structure and ground state.", "In our tests on five chlorides and bromides, the gap in r²SCAN with a U was up to 1.5 eV too narrow.", "r²SCAN+U+rVV10 can choose the wrong magnetic order, or give one to a crystal that really has none."], "caution": "Some of these results are doubtful; see the notes after them.", "structure": {"cell": {"a": 6.132, "b": 11.066, "c": 6.087, "beta": 106.92}, "sites": [["Mn", "2a", 0, 0, 0], ["In", "2a", 0, 0.6759, 0], ["Cl", "4c", 0.2267, 0.8387, 0.2452], ["Cl", "4c", 0.2367, 0.0053, 0.7712], ["Cl", "4c", 0.2441, 0.152, 0.2476]], "relaxed_in": "r²SCAN+U+rVV10 (U = 1.7 eV on Mn)", "starting_structure": "a calculated one from the Open Quantum Materials Database"}, "values": {"electron_mass_mₑ": 2.9, "electron_masses_by_direction_mₑ": {"at 19° from the normal to the bc plane": 2.1, "along b": 3.4, "at 19° from c": 3.7}, "electron_mass_within_layers_mₑ": 2.9, "electron_density_of_states_mass_mₑ": 2.3, "effective_density_of_conduction_states_at_300_K_per_cm3": 8.6e+19, "conduction_bottom_at": "near k = (0.35, 0, −0.3)", "distance_to_the_next_conduction_band_of_its_spin_eV": 3.17, "distance_to_the_conduction_bottom_of_the_other_spin_eV": 2.48, "hole_mass_mₑ": 2.4, "hole_masses_by_direction_mₑ": {"at 11° from [101]": 1.2, "along b": 2.5, "at 10° from [10−1]": 40}, "hole_mass_within_layers_mₑ": 3.4, "hole_density_of_states_mass_mₑ": 2.9, "effective_density_of_valence_states_at_300_K_per_cm3": 1.3e+20, "valence_top_at": "zone-boundary point k = (0, 1, 0)", "distance_to_the_next_valence_band_of_its_spin_eV": 0.77, "distance_to_the_valence_top_of_the_other_spin_eV": 0.84}, "ground_state": {"method": "r²SCAN+U+rVV10", "program": "dft", "energy_above_hull_meV_per_atom": 17, "magnetic_order": "ferromagnetic", "kind_of_order_is_decided_in_this_method": false}, "notes_on_the_results": {"notes": ["The gap of these bands, 0.43 eV, is well under HSE06's, 1.48, but HSE06 can overstate the gaps of such compounds, so either may be the nearer.", "The real crystal may be a metal, without these band edges.", "The remaining notes are on the crystal's structure and ground state.", "The magnetic order is undecided, since the lowest states are too close to rank with confidence.", "The gap depends on the order: in r²SCAN+U+rVV10 and on the same k-points, another state, with opposed spins and no net moment, has a gap that is 0.13 eV wider."]}, "run_times": {"this_property": ["r²SCAN+U+rVV10 single point with band energies, 6 runs (8 atoms, 192 k-points, spin-polarised): from 15 s (bands at 94 k-points) to 60 s (bands at 320 k-points) on 16 vCPUs, summing to 3.4 min.", "BoltzTraP2, band interpolation and Boltzmann transport (8 atoms, 2 bands, 608 irreducible k-points): 5 s on 4 vCPUs (AMD EPYC).", "Together these used 54 vCPU-minutes."]}}